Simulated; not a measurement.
{"property": "hyperfine couplings of a paramagnetic defect, as ESR and ENDOR would see them", "host": "orthorhombic Si₂N₂O", "formula": "Si2N2O", "defect": "Al on a site of Si next to a vacancy of N", "symbol": "Al_Si–v_N", "charge": -1, "spin_S": "1/2", "method": "Every coupling is calculated by DFT, and not measured, in the plane-wave PAW program VASP 6.6.1 (a patched build), with the tensors as in Szász, Hornos, Marsman and Gali (Phys. Rev. B 88, 075202). Each is under its method's name: the screened hybrid HSE06; DD-PBE0, an unscreened hybrid with a share of 1/ε∞ = 0.311 of exact exchange (with ε∞ from r²SCAN in our DFT code); the meta-GGA r²SCAN; or the GGA PBEsol. With less exact exchange a trapped carrier tends to spread further. The cell has 160 sites, on r²SCAN's lattice from our DFT code, with the Γ point alone, a cutoff of 400 eV and the PAW files Al_GW, N, O and Si_GW. The starting structure and the spin came from an earlier search over sites, shapes and spins, in r²SCAN and HSE06 in our DFT code. HSE06 relaxed it at that spin, aiming at forces under 0.05 eV/Å. Each method was then made self-consistent at that one structure and spin, from HSE06's orbitals. The contact term includes VASP's perturbative term for the core's polarisation at N and O, which VASP finds with a GGA's potential in every method. It leaves out the frozen core's polarisation at Al and Si. The calculation is scalar-relativistic, with no spin–orbit coupling, and so has no g shift and no orbital term. It has no vibrations either. Nuclear spins, moments and abundances are from EasySpin's table, after Stone (IAEA INDC(NDS)-0658 and 0650).", "lab_check": "For nuclei other than transition-metal guests' own, the method passed its check against 73 measured couplings of 45 centres: HSE06's median error in a coupling's size was 7%, with 65 within 30%. DD-PBE0's was 7%, r²SCAN's 10% and PBEsol's 19%. HSE06's median error in 16 measured quadrupole couplings' sizes was 8%, and 58 of 71 centres had the point group of their source's model. Signs weren't checked, and many of the measured values were read from abstracts or from others' tables. Another 8 measured centres have no finished calculation.", "known_error": "In tests in HSE06 on a few centres, the largest coupling of the atom with the most spin changed by up to 7% in a cell twice as large (5 centres, in SiC, AlN, Si₃N₄ and HfO₂), by up to 3% with a higher cutoff and finer grids (9 centres), and by under 1% when relaxed further (10). In the first two of those tests, weaker couplings changed by up to 11% and 6%. All of those were at the Γ point. For five more centres in smaller cells of InGaZnO₄, In₂O₃ and ZnO, three of them at a mean-value point, the higher cutoff and finer grids changed none by over 4%. In narrower gaps the spin reaches further, and the errors are larger: for Se⁺ in Si, in PBEsol, 512 sites on a mesh changed the nearest Si's coupling by about 20%, and a weaker one by over a factor of two. Each PAW file was tested on a few small radicals or free ions, against all-electron X2C in PySCF in the same functional, with the coupling's operator by our own code. Each isotope below has VASP's error in a for the worst test with s-like spin, and for the worst with pure p or d spin, whose a comes from polarisation alone, where there was such a test. Those errors are percentages of the all-electron HSE06 value, and a positive one lies on the side away from zero. With p or d spin, much of r²SCAN's and PBEsol's difference from HSE06 in a is this error in the core's treatment, so b and the atoms' spins compare the functionals more fairly. The field gradients weren't tested in that way. Quadrupole couplings of B, Zn, Ga, Ge and In may be somewhat off. Searching 61 defects again, with three times the random moves, found a lower state at 7 of their 183 stable charges (4%).", "definitions": "Couplings are for H = S·A·I, with the state's whole spin S, and include the sign of the isotope's magnetic moment. The isotropic part a is the contact term. The axial part b is half of the dipolar principal value of largest size, so an axial tensor has a + 2b along its axis and a − b across it. At g = 2, 28.0 MHz splits a line by 1 mT. Vzz is the electric field gradient's principal value of largest size, and η is |Vxx − Vyy|/|Vzz|. In the methods other than HSE06, b and Vzz are from the principal values whose axes lie nearest to HSE06's. An atom's spin is the net spin, in electrons, of all the space that is nearer to it than to any other atom, so a vacancy's is shared among its neighbours. The parts by angular momentum are those within its PAW sphere, which misses much of a diffuse orbital and can take in some of a neighbour's. Places are in Å from the defect's middle. They and the axes are in the Cartesian frame of the primitive cell below. A small v is a vacancy.", "notes": ["The quadrupole coupling of Al may be somewhat too small, through its PAW file."], "structure_in_HSE06": {"in_words": "One Al lies on a 4-fold site of Si, with 1 O at 1.73 Å and 2 N at 1.85 to 1.86 Å. A 3-fold site of N is empty, 1.49 Å from the Al.", "atoms_as_element_x_y_z_spin": ["Al 0.14 0.65 -0.34 0.10", "Si -1.02 -1.77 -0.50 0.29", "Si 0.24 -0.70 1.99 0.31", "O 1.81 1.03 -0.10 0.01", "N -0.81 2.06 0.39 0.00", "N -0.15 0.67 -2.17 0.04"]}, "spin_on_all_atoms_by_element": {"HSE06": {"Al": 0.1, "N": 0.18, "O": 0.07, "Si": 0.65}, "DD-PBE0": {"Al": 0.1, "N": 0.18, "O": 0.07, "Si": 0.65}, "r²SCAN": {"Al": 0.09, "N": 0.18, "O": 0.07, "Si": 0.65}, "PBEsol": {"Al": 0.1, "N": 0.19, "O": 0.08, "Si": 0.63}}, "isotopes": {"²⁷Al": {"I": "5/2", "γ/2π_MHz/T": 11.103, "Q_barn": 0.1466, "natural_abundance_percent": 100.0, "tests_on_radicals": {"with s-like spin": {"all_electron_a_in_HSE06_MHz": 640, "VASP's_error_percent": {"HSE06": -1, "r²SCAN": -5, "PBEsol": 0}}, "with pure p spin": {"all_electron_a_in_HSE06_MHz": -118, "VASP's_error_percent": {"HSE06": 4, "r²SCAN": 11, "PBEsol": -4}}, "VASP's_error_in_b_in_HSE06_percent": 0}}, "²⁹Si": {"I": "1/2", "γ/2π_MHz/T": -8.465, "natural_abundance_percent": 4.6832, "tests_on_radicals": {"with s-like spin": {"all_electron_a_in_HSE06_MHz": -416, "VASP's_error_percent": {"HSE06": 1, "r²SCAN": -5, "PBEsol": 2}}, "with pure p spin": {"all_electron_a_in_HSE06_MHz": -145, "VASP's_error_percent": {"HSE06": 3, "r²SCAN": -15, "PBEsol": 8}}, "VASP's_error_in_b_in_HSE06_percent": -1}}, "¹⁷O": {"I": "5/2", "γ/2π_MHz/T": -5.774, "Q_barn": -0.0256, "natural_abundance_percent": 0.038, "tests_on_radicals": {"with s-like spin": {"all_electron_a_in_HSE06_MHz": -275, "VASP's_error_percent": {"HSE06": 3, "r²SCAN": 15, "PBEsol": 6}}, "with pure p spin": {"all_electron_a_in_HSE06_MHz": -58.8, "VASP's_error_percent": {"HSE06": 5, "r²SCAN": 69, "PBEsol": 19}}, "VASP's_error_in_b_in_HSE06_percent": 2}}, "¹⁴N": {"I": "1", "γ/2π_MHz/T": 3.078, "Q_barn": 0.02044, "natural_abundance_percent": 99.632, "tests_on_radicals": {"with s-like spin": {"all_electron_a_in_HSE06_MHz": 127, "VASP's_error_percent": {"HSE06": 2, "r²SCAN": 13, "PBEsol": 5}}, "with pure p spin": {"all_electron_a_in_HSE06_MHz": 26.2, "VASP's_error_percent": {"HSE06": 6, "r²SCAN": 67, "PBEsol": 22}}, "VASP's_error_in_b_in_HSE06_percent": 3}}}, "about_the_shells": "No symmetry was imposed on the runs. The approximate point group has those of the crystal's operations that keep the nearby atoms within 0.07 Å (0.2 Å in a flexible network, if its bonds match), and the main spins and their couplings within 15%, in HSE06 or on a mesh if one was run. Spins and tensors are averaged over it, since the supercell and its k-point often have less symmetry than the defect. Where they split like nuclei by more than that, the group found is too low. A shell is the nuclei of one element that lie about as far from the defect's middle and whose principal values match within about 5% of the largest, by symmetry or by chance. Its values are their mean, and its place, neighbours and axis are those of one of them. Only the defect's own atoms, those with the most spin and the most strongly coupled are given, and none that lies nearly as close to the defect's image in the next cell. The values are for one frozen structure, whose spin can be gathered on fewer atoms than ESR finds. A real centre that hops or tunnels between like distortions shows their average, and one on another of the host's sites may differ.", "approximate_point_group": "C1", "shells": [{"nucleus": "²⁷Al", "count": 1, "role": "the defect's own", "place_Å": "0.14 0.65 -0.34", "from_the_nearest_atom_with_the_most_spin_Å": 2.69, "neighbours": "1 O at 1.73 Å and 2 N at 1.85 to 1.86 Å", "spin_on_each_atom": {"HSE06": 0.098, "DD-PBE0": 0.098, "r²SCAN": 0.095, "PBEsol": 0.102}, "spin_in_its_sphere_in_HSE06": {"s": -0.004, "p": 0.008, "d": 0.019}, "isotropic_a_MHz": {"HSE06": -39.6, "DD-PBE0": -42.0, "r²SCAN": -39.5, "PBEsol": -17.7}, "axial_b_MHz": {"HSE06": 5.28, "DD-PBE0": 5.31, "r²SCAN": 5.36, "PBEsol": 5.11}, "principal_values_in_HSE06_MHz": [-45.0, -44.7, -29.0], "axis_of_b_in_HSE06": "0.43 0.50 0.76", "quadrupole_coupling_eQVzz/h_MHz": {"HSE06": 7.18, "DD-PBE0": 7.2, "r²SCAN": 6.78, "PBEsol": 7.15}, "η_in_HSE06": 0.55}, {"nucleus": "²⁹Si", "count": 1, "role": "the one with the most spin in HSE06", "place_Å": "0.24 -0.70 1.99", "neighbours": "1 O at 1.65 Å and 2 N at 1.74 to 1.76 Å", "spin_on_each_atom": {"HSE06": 0.314, "DD-PBE0": 0.317, "r²SCAN": 0.317, "PBEsol": 0.297}, "spin_in_its_sphere_in_HSE06": {"s": 0.077, "p": 0.107, "d": 0.006}, "isotropic_a_MHz": {"HSE06": -712, "DD-PBE0": -724, "r²SCAN": -722, "PBEsol": -667}, "axial_b_MHz": {"HSE06": -37.2, "DD-PBE0": -37.9, "r²SCAN": -37.0, "PBEsol": -33.7}, "principal_values_in_HSE06_MHz": [-786, -675, -675], "axis_of_b_in_HSE06": "0.11 -0.19 0.98"}, {"nucleus": "²⁹Si", "count": 1, "place_Å": "-1.02 -1.77 -0.50", "from_the_nearest_atom_with_the_most_spin_Å": 2.99, "neighbours": "1 O at 1.65 Å and 2 N at 1.74 to 1.77 Å", "spin_on_each_atom": {"HSE06": 0.287, "DD-PBE0": 0.289, "r²SCAN": 0.289, "PBEsol": 0.276}, "spin_in_its_sphere_in_HSE06": {"s": 0.068, "p": 0.089, "d": 0.01}, "isotropic_a_MHz": {"HSE06": -637, "DD-PBE0": -646, "r²SCAN": -644, "PBEsol": -606}, "axial_b_MHz": {"HSE06": -32.2, "DD-PBE0": -32.8, "r²SCAN": -32.4, "PBEsol": -29.1}, "principal_values_in_HSE06_MHz": [-702, -607, -603], "axis_of_b_in_HSE06": "0.47 0.87 0.12"}, {"nucleus": "¹⁷O", "count": 1, "place_Å": "-2.62 -1.55 -0.17", "from_the_nearest_atom_with_the_most_spin_Å": 3.69, "neighbours": "2 Si at 1.62 to 1.65 Å", "spin_on_each_atom": {"HSE06": 0.021, "DD-PBE0": 0.021, "r²SCAN": 0.021, "PBEsol": 0.022}, "spin_in_its_sphere_in_HSE06": {"s": 0.004, "p": 0.011}, "isotropic_a_MHz": {"HSE06": -35.7, "DD-PBE0": -35.6, "r²SCAN": -36.8, "PBEsol": -36.3}, "core's_part_of_a_in_HSE06_MHz": 1.38, "axial_b_MHz": {"HSE06": -2.92, "DD-PBE0": -2.94, "r²SCAN": -3.0, "PBEsol": -2.79}, "principal_values_in_HSE06_MHz": [-41.6, -33.1, -32.5], "axis_of_b_in_HSE06": "0.78 0.61 -0.16", "quadrupole_coupling_eQVzz/h_MHz": {"HSE06": -5.52, "DD-PBE0": -5.56, "r²SCAN": -5.27, "PBEsol": -5.2}, "η_in_HSE06": 0.15}, {"nucleus": "¹⁷O", "count": 1, "place_Å": "1.81 -1.11 2.29", "from_the_nearest_atom_with_the_most_spin_Å": 1.65, "neighbours": "2 Si at 1.62 to 1.65 Å", "spin_on_each_atom": {"HSE06": 0.036, "DD-PBE0": 0.035, "r²SCAN": 0.035, "PBEsol": 0.037}, "spin_in_its_sphere_in_HSE06": {"s": 0.003, "p": 0.025}, "isotropic_a_MHz": {"HSE06": -26.4, "DD-PBE0": -26.8, "r²SCAN": -28.6, "PBEsol": -24.3}, "core's_part_of_a_in_HSE06_MHz": 4.15, "axial_b_MHz": {"HSE06": -5.93, "DD-PBE0": -5.96, "r²SCAN": -5.96, "PBEsol": -5.7}, "principal_values_in_HSE06_MHz": [-38.2, -20.8, -20.1], "axis_of_b_in_HSE06": "0.53 -0.26 0.81", "quadrupole_coupling_eQVzz/h_MHz": {"HSE06": -5.13, "DD-PBE0": -5.17, "r²SCAN": -4.87, "PBEsol": -4.81}, "η_in_HSE06": 0.18}, {"nucleus": "²⁹Si", "count": 1, "place_Å": "0.22 0.89 4.48", "from_the_nearest_atom_with_the_most_spin_Å": 2.95, "neighbours": "1 O at 1.63 Å and 3 N at 1.70 to 1.73 Å", "spin_on_each_atom": {"HSE06": 0.011, "DD-PBE0": 0.011, "r²SCAN": 0.011, "PBEsol": 0.012}, "spin_in_its_sphere_in_HSE06": {"s": 0.003, "p": 0.005, "d": 0.002}, "isotropic_a_MHz": {"HSE06": -29.8, "DD-PBE0": -29.3, "r²SCAN": -31.9, "PBEsol": -32.4}, "axial_b_MHz": {"HSE06": -2.12, "DD-PBE0": -2.12, "r²SCAN": -2.2, "PBEsol": -2.13}, "principal_values_in_HSE06_MHz": [-34.1, -27.8, -27.7], "axis_of_b_in_HSE06": "0.42 -0.17 0.89"}, {"nucleus": "¹⁴N", "count": 1, "place_Å": "-0.18 0.76 2.83", "from_the_nearest_atom_with_the_most_spin_Å": 1.74, "neighbours": "3 Si at 1.70 to 1.74 Å", "spin_on_each_atom": {"HSE06": 0.049, "DD-PBE0": 0.049, "r²SCAN": 0.049, "PBEsol": 0.049}, "spin_in_its_sphere_in_HSE06": {"s": 0.009, "p": 0.025}, "isotropic_a_MHz": {"HSE06": 26.5, "DD-PBE0": 26.8, "r²SCAN": 28.5, "PBEsol": 25.5}, "core's_part_of_a_in_HSE06_MHz": -1.45, "axial_b_MHz": {"HSE06": 2.2, "DD-PBE0": 2.21, "r²SCAN": 2.27, "PBEsol": 2.11}, "principal_values_in_HSE06_MHz": [30.9, 24.6, 24.1], "axis_of_b_in_HSE06": "-0.24 0.46 0.85", "quadrupole_coupling_eQVzz/h_MHz": {"HSE06": -2.16, "DD-PBE0": -2.17, "r²SCAN": -2.06, "PBEsol": -2.02}, "η_in_HSE06": 0.04}, {"nucleus": "²⁹Si", "count": 1, "place_Å": "-1.09 -3.57 -2.89", "from_the_nearest_atom_with_the_most_spin_Å": 5.81, "neighbours": "1 O at 1.63 Å and 3 N at 1.70 to 1.72 Å", "spin_on_each_atom": {"HSE06": 0.01, "DD-PBE0": 0.01, "r²SCAN": 0.011, "PBEsol": 0.011}, "spin_in_its_sphere_in_HSE06": {"s": 0.003, "p": 0.005, "d": 0.002}, "isotropic_a_MHz": {"HSE06": -25.2, "DD-PBE0": -24.8, "r²SCAN": -27.1, "PBEsol": -26.8}, "axial_b_MHz": {"HSE06": -2.07, "DD-PBE0": -2.07, "r²SCAN": -2.16, "PBEsol": -2.05}, "principal_values_in_HSE06_MHz": [-29.3, -23.2, -23.0], "axis_of_b_in_HSE06": "0.17 0.98 0.13"}], "agreement_between_methods": {"about": "Each is against HSE06. The overlap is 1 − Σ|s − s′|/Σ(|s| + |s′|) over all atoms, and is 1 where their spins are the same. The counts and the mean are over the shells above that have a principal value of 5 MHz or more in HSE06, and the mean is of the changes' sizes, in the principal value whose axis lies nearest to that of HSE06's largest.", "DD-PBE0": {"overlap_of_the_atoms'_spins": 1.0, "shells_with_the_same_sign_of_a": "8 of 8", "same_strongest_shell": true, "mean_change_in_the_largest_principal_value_percent": 2}, "r²SCAN": {"overlap_of_the_atoms'_spins": 0.99, "shells_with_the_same_sign_of_a": "8 of 8", "same_strongest_shell": true, "mean_change_in_the_largest_principal_value_percent": 4}, "PBEsol": {"overlap_of_the_atoms'_spins": 0.97, "shells_with_the_same_sign_of_a": "8 of 8", "same_strongest_shell": true, "mean_change_in_the_largest_principal_value_percent": 10}}, "host_crystal": {"space_group": "Cmc2_1", "primitive_cell_Å": ["0.0000 0.0000 4.8559", "4.4423 2.7505 0.0000", "-4.4423 2.7505 0.0000"], "supercell_matrix": [[-2, 2, 1], [-2, -2, -1], [0, -2, 1]], "nearest_image_Å": 13.5}, "run_times": ["a rough start in PBEsol or PBEsol+U, an HSE06 relaxation, and the couplings in HSE06 and then in the three other methods, in VASP (159 atoms): 5,017 s on 16 vCPUs (Intel Xeon)."]}